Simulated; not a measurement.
{"material": "Tl(0001) on LaAlO₃(10−14) (rhombohedral perovskite structure)", "family": "metal films on oxides and halides", "design": {"metal": "Tl(0001)", "substrate": "LaAlO3(10-14)"}, "interface": "Tl(0001) on LaAlO₃(10−14) (rhombohedral perovskite structure)", "metal_structure": "hcp", "model": "A clean film on a clean face, at 0 K. It is strained to a common cell with at least six of its atoms to a layer, and never to a smaller one or a multiple of that, even where the two lattices match, so it usually meets the face at many different sites. The work of adhesion is the work to part them, or twice the metal's surface energy if that is less. The contact angle follows from it by the Young–Dupré equation.", "method": "r²SCAN+rVV10 with PAW at 450 eV, in the DFT code. The learned potential PET-MAD searched for the face's reconstruction and the film's placing, and DFT relaxed the lowest that it found, with the ceramic's lower half held and the film's outer layers rigid. There is no dipole correction. Each material's crystal and surface energy, and an insulator's band edges, were calculated once beforehand, and aren't among this design's timed runs.", "check_against_measurements": {"summary": "The work of adhesion was compared with published wetting, mostly read at second hand (Harding 1970, Ogino 1973, Li 1992, Gladkikh 2015, and others). Nearly all is of liquid drops, whose works were divided by 0.78, the median ratio of the liquids' measured tensions to the calculated surface energies. On 46 pairs, changes were 0.73 J/m² off, against 0.84 for predicting none, but changes of substrate alone were no better than predicting none, and Fe, Co and Ni on silica came out about 1 J/m² too low. So the least change is supported only for a change of metal. A single contact angle, fitted to all pairs, does better, at 0.60. Pairs that reacted in the laboratory were left out, though some are allowed here, such as Ti on MgO. The angle was not scored, and the height and the barrier are unchecked. Three pairs that were found later, on Y₂O₃ and BaTiO₃, were missed by 0.4 to 0.6 J/m², and leave those figures nearly as they are. Only 16 of the listed crystals were compared, so the rest are unchecked, as are films of Sb, Bi and compounds.", "properties": {"work of adhesion": {"bar": "missed, with an error in a change of 0.73 J/m² where at most 0.45 was allowed, and 73% of signs right where 80% were needed", "least_change_taken_as_resolved": "0.8 J/m²"}}, "failed": {"a work of adhesion's change between two substrates": "an error in a change of 0.68 J/m², against a bar of 0.45 and 0.60 for predicting no change"}}, "work_of_adhesion_J_per_m2": 0.51, "work_to_part_J_per_m2": 0.51, "work_to_part_before_sides_relax_J_per_m2": 0.54, "work_to_part_by_PET_MAD_J_per_m2": 0.34, "given_back_as_sides_relax_J_per_m2": {"film": 0.01, "ceramic": 0.02}, "contact_angle_degrees": 85, "metal_surface_energy_J_per_m2": 0.47, "ceramic_surface_energy_mean_of_both_faces_J_per_m2": 1.85, "first_layer_above_highest_ceramic_atom_angstrom": 2.46, "first_layer_to_nearest_ceramic_atom": {"Tl–O": {"least_angstrom": 2.59, "mean_angstrom": 3.07, "film_atoms": 11, "film_atoms_near_the_least": 6, "near_means_within_angstrom": 0.35}, "Tl–La": {"least_angstrom": 3.6, "mean_angstrom": 3.9, "film_atoms": 11, "film_atoms_near_the_least": 6, "near_means_within_angstrom": 0.35}, "Tl–Al": {"least_angstrom": 3.5, "mean_angstrom": 4.02, "film_atoms": 11, "film_atoms_near_the_least": 5, "near_means_within_angstrom": 0.35}}, "in_the_top_angstrom_of_a_cell_of_the_bare_face": "4 O and 2 La", "area_angstrom2": 121.5, "film_principal_strains": [0.0566, -0.0086], "angle_as_laid_between_film_shortest_in_plane_bond_and_face_shortest_repeat_degrees": 11.4, "k_mesh": [3, 2, 1], "electron_barrier_with_HSE06_edges_eV": 1.28, "ceramic_HSE06_gap_on_its_mesh_eV": 5.29, "barrier_range_over_the_middle_atoms_eV": 0.22, "barrier_definition": "The bulk's HSE06 conduction edge, lined up on the electrostatic potential at the slab's middle atoms, less the slab's r²SCAN+rVV10 Fermi level. The range is the span of those atoms' line-ups. That span is between single sites of a thin, relaxed slab, and isn't the mean's error. In 173 test designs the innermost atoms alone moved the mean by at most about 0.25 eV.", "bulk_HSE06_and_r2SCAN_edges_seconds_on_16_CPUs": 36, "crystals": ["LaAlO₃ is indexed in R-3c, with a = 5.353 Å, c = 13.077 Å, as DFT relaxed it. It started from the Crystallography Open Database's entry 1521190, which PET-MAD relaxed first."], "structure_relaxed_by_PET_MAD": {"cell_angstrom": [[-9.266, 0.0, 0.0], [0.011, -13.109, 0.0], [0.0, 0.0, 31.878]], "elements": ["O", "O", "O", "O", "O", "O", "La", "La", "La", "Al", "Al", "Al", "Al", "Al", "Al", "La", "La", "La", "O", "O", "O", "O", "O", "O", "O", "O", "O", "O", "O", "O", "O", "O", "O", "O", "O", "O", "La", "La", "La", "La", "La", "La", "Al", "Al", "Al", "Al", "Al", "Al", "O", "O", "O", "O", "O", "O", "O", "O", "O", "O", "O", "O", "O", "O", "O", "O", "O", "O", "La", "La", "La", "La", "La", "La", "Al", "Al", "Al", "Al", "Al", "Al", "O", "O", "O", "O", "O", "O", "O", "O", "O", "O", "O", "O", "O", "O", "O", "O", "O", "O", "La", "La", "La", "Al", "Al", "Al", "La", "La", "La", "Al", "Al", "Al", "O", "O", "O", "O", "O", "O", "O", "O", "O", "O", "O", "O", "Tl", "Tl", "Tl", "Tl", "Tl", "Tl", "Tl", "Tl", "Tl", "Tl", "Tl", "Tl", "Tl", "Tl", "Tl", "Tl", "Tl", "Tl", "Tl", "Tl", "Tl", "Tl", "Tl", "Tl", "Tl", "Tl", "Tl", "Tl", "Tl", "Tl", "Tl", "Tl", "Tl", "Tl", "Tl", "Tl", "Tl", "Tl", "Tl", "Tl", "Tl", "Tl", "Tl", "Tl"], "positions_angstrom": [[-8.274, -7.912, 5.5], [-5.181, -12.282, 5.5], [-2.1, -3.542, 5.5], [-0.94, -11.727, 5.5], [-7.125, -2.988, 5.5], [-4.033, -7.357, 5.5], [0.005, -9.826, 6.442], [-6.18, -1.087, 6.442], [-3.088, -5.456, 6.442], [-0.106, -12.923, 6.59], [-6.291, -4.184, 6.59], [-3.198, -8.553, 6.59], [-6.032, -11.097, 6.59], [-2.95, -2.358, 6.59], [-9.124, -6.727, 6.59], [-6.166, -7.653, 6.442], [-3.074, -12.022, 6.442], [-9.259, -3.283, 6.442], [-1.509, -7.679, 6.476], [-7.683, -12.048, 6.476], [-4.602, -3.309, 6.476], [-4.646, -9.794, 6.476], [-1.564, -1.055, 6.476], [-7.738, -5.425, 6.476], [-7.026, -9.774, 7.612], [-3.945, -1.035, 7.612], [-0.852, -5.405, 7.612], [-5.375, -5.561, 7.612], [-2.282, -9.931, 7.612], [-8.467, -1.192, 7.612], [-8.512, -7.495, 8.087], [-5.419, -11.865, 8.087], [-2.338, -3.126, 8.087], [-0.627, -12.09, 8.087], [-6.812, -3.35, 8.087], [-3.719, -7.72, 8.087], [-4.611, -9.821, 9.212], [-1.53, -1.082, 9.212], [-7.704, -5.452, 9.212], [-7.697, -12.007, 9.212], [-4.616, -3.268, 9.212], [-1.523, -7.638, 9.212], [-7.697, -8.734, 9.183], [-4.604, -13.104, 9.183], [-1.523, -4.365, 9.183], [-1.524, -10.909, 9.183], [-7.71, -2.17, 9.183], [-4.617, -6.54, 9.183], [-6.096, -7.725, 9.175], [-3.004, -12.094, 9.175], [-9.189, -3.355, 9.175], [-0.04, -9.735, 9.175], [-6.226, -0.996, 9.175], [-3.133, -5.365, 9.175], [-5.511, -5.448, 10.459], [-2.418, -9.818, 10.459], [-8.604, -1.079, 10.459], [-6.965, -9.94, 10.459], [-3.884, -1.201, 10.459], [-0.791, -5.57, 10.459], [-8.339, -7.633, 10.608], [-5.246, -12.002, 10.608], [-2.165, -3.263, 10.608], [-0.699, -11.88, 10.608], [-6.884, -3.141, 10.608], [-3.792, -7.511, 10.608], [-9.231, -9.814, 11.829], [-6.151, -1.071, 11.826], [-3.063, -5.441, 11.824], [-6.148, -7.628, 11.826], [-3.051, -12.0, 11.824], [-9.239, -3.259, 11.824], [-9.23, -13.096, 11.878], [-6.149, -4.353, 11.881], [-3.054, -8.723, 11.877], [-6.147, -10.908, 11.88], [-3.064, -2.168, 11.881], [-9.236, -6.534, 11.877], [-1.444, -7.722, 11.91], [-7.629, -12.085, 11.91], [-4.544, -3.348, 11.91], [-4.66, -9.728, 11.912], [-1.578, -0.99, 11.911], [-7.755, -5.355, 11.912], [-7.038, -9.74, 13.004], [-3.959, -1.0, 12.997], [-0.872, -5.377, 12.998], [-5.348, -5.588, 12.996], [-2.253, -9.957, 13.002], [-8.434, -1.218, 12.996], [-0.627, -12.064, 13.481], [-6.803, -3.326, 13.485], [-3.711, -7.685, 13.464], [-8.475, -7.502, 13.479], [-5.392, -11.879, 13.465], [-2.314, -3.133, 13.477], [-4.591, -9.793, 14.584], [-1.503, -1.057, 14.619], [-7.683, -5.422, 14.625], [-7.575, -8.87, 14.482], [-4.499, -0.13, 14.465], [-1.408, -4.496, 14.465], [-7.673, -12.002, 14.618], [-4.581, -3.254, 14.63], [-1.478, -7.624, 14.593], [-1.611, -10.755, 14.48], [-7.798, -2.022, 14.468], [-4.7, -6.383, 14.461], [-6.094, -7.675, 14.592], [-3.017, -12.03, 14.597], [-9.198, -3.302, 14.57], [-9.252, -9.765, 14.589], [-6.168, -1.03, 14.593], [-3.082, -5.392, 14.59], [-5.547, -5.233, 15.605], [-2.465, -9.571, 15.594], [-8.63, -0.861, 15.605], [-6.744, -10.07, 15.596], [-3.673, -1.3, 15.602], [-0.597, -5.677, 15.605], [-10.268, -15.194, 18.217], [-16.208, -13.993, 17.938], [-12.804, -12.859, 17.886], [-11.066, -18.71, 17.975], [-7.775, -17.411, 18.291], [-13.646, -16.341, 18.384], [-11.945, -22.307, 18.092], [-8.595, -21.126, 18.214], [-14.577, -19.779, 17.923], [-9.46, -24.719, 18.191], [-15.387, -23.492, 18.098], [-12.462, -14.728, 20.954], [-9.1, -13.588, 20.903], [-15.029, -12.43, 20.9], [-13.372, -18.422, 20.935], [-10.002, -17.174, 20.933], [-15.855, -15.941, 20.98], [-14.212, -21.915, 20.931], [-10.797, -20.704, 20.928], [-16.722, -19.535, 20.915], [-11.678, -24.31, 20.882], [-8.309, -23.13, 20.914], [-10.333, -15.133, 23.62], [-16.231, -13.941, 23.62], [-12.863, -12.75, 23.62], [-11.173, -18.708, 23.62], [-7.804, -17.516, 23.62], [-13.702, -16.325, 23.62], [-12.012, -22.283, 23.62], [-8.644, -21.092, 23.62], [-14.541, -19.9, 23.62], [-9.483, -24.667, 23.62], [-15.381, -23.475, 23.62], [-12.299, -14.736, 26.378], [-8.931, -13.544, 26.378], [-14.829, -12.352, 26.378], [-13.139, -18.311, 26.378], [-9.77, -17.119, 26.378], [-15.668, -15.928, 26.378], [-13.978, -21.886, 26.378], [-10.61, -20.694, 26.378], [-16.507, -19.503, 26.378], [-11.449, -24.269, 26.378], [-8.08, -23.078, 26.378]]}, "structure_relaxed_by_DFT": {"cell_angstrom": [[-9.266, 0.0, 0.0], [0.011, -13.109, 0.0], [0.0, 0.0, 31.878]], "elements": ["O", "O", "O", "O", "O", "O", "La", "La", "La", "Al", "Al", "Al", "Al", "Al", "Al", "La", "La", "La", "O", "O", "O", "O", "O", "O", "O", "O", "O", "O", "O", "O", "O", "O", "O", "O", "O", "O", "La", "La", "La", "La", "La", "La", "Al", "Al", "Al", "Al", "Al", "Al", "O", "O", "O", "O", "O", "O", "O", "O", "O", "O", "O", "O", "O", "O", "O", "O", "O", "O", "La", "La", "La", "La", "La", "La", "Al", "Al", "Al", "Al", "Al", "Al", "O", "O", "O", "O", "O", "O", "O", "O", "O", "O", "O", "O", "O", "O", "O", "O", "O", "O", "La", "La", "La", "Al", "Al", "Al", "La", "La", "La", "Al", "Al", "Al", "O", "O", "O", "O", "O", "O", "O", "O", "O", "O", "O", "O", "Tl", "Tl", "Tl", "Tl", "Tl", "Tl", "Tl", "Tl", "Tl", "Tl", "Tl", "Tl", "Tl", "Tl", "Tl", "Tl", "Tl", "Tl", "Tl", "Tl", "Tl", "Tl", "Tl", "Tl", "Tl", "Tl", "Tl", "Tl", "Tl", "Tl", "Tl", "Tl", "Tl", "Tl", "Tl", "Tl", "Tl", "Tl", "Tl", "Tl", "Tl", "Tl", "Tl", "Tl"], "positions_angstrom": [[-8.274, -7.912, 5.5], [-5.181, -12.282, 5.5], [-2.1, -3.542, 5.5], [-0.94, -11.727, 5.5], [-7.125, -2.988, 5.5], [-4.033, -7.357, 5.5], [0.005, -9.826, 6.442], [-6.18, -1.087, 6.442], [-3.088, -5.456, 6.442], [-0.106, -12.923, 6.59], [-6.291, -4.184, 6.59], [-3.198, -8.553, 6.59], [-6.032, -11.097, 6.59], [-2.95, -2.358, 6.59], [-9.124, -6.727, 6.59], [-6.166, -7.653, 6.442], [-3.074, -12.022, 6.442], [-9.259, -3.283, 6.442], [-1.509, -7.679, 6.476], [-7.683, -12.048, 6.476], [-4.602, -3.309, 6.476], [-4.646, -9.794, 6.476], [-1.564, -1.055, 6.476], [-7.738, -5.425, 6.476], [-7.026, -9.774, 7.612], [-3.945, -1.035, 7.612], [-0.852, -5.405, 7.612], [-5.375, -5.561, 7.612], [-2.282, -9.931, 7.612], [-8.467, -1.192, 7.612], [-8.512, -7.495, 8.087], [-5.419, -11.865, 8.087], [-2.338, -3.126, 8.087], [-0.627, -12.09, 8.087], [-6.812, -3.35, 8.087], [-3.719, -7.72, 8.087], [-4.611, -9.821, 9.212], [-1.53, -1.082, 9.212], [-7.704, -5.452, 9.212], [-7.697, -12.007, 9.212], [-4.616, -3.268, 9.212], [-1.523, -7.638, 9.212], [-7.697, -8.734, 9.183], [-4.604, -13.104, 9.183], [-1.523, -4.365, 9.183], [-1.524, -10.909, 9.183], [-7.71, -2.17, 9.183], [-4.617, -6.54, 9.183], [-6.096, -7.725, 9.175], [-3.004, -12.094, 9.175], [-9.189, -3.355, 9.175], [-0.04, -9.735, 9.175], [-6.226, -0.996, 9.175], [-3.133, -5.365, 9.175], [-5.511, -5.448, 10.459], [-2.418, -9.818, 10.459], [-8.604, -1.079, 10.459], [-6.965, -9.94, 10.459], [-3.884, -1.201, 10.459], [-0.791, -5.57, 10.459], [-8.339, -7.633, 10.608], [-5.246, -12.002, 10.608], [-2.165, -3.263, 10.608], [-0.699, -11.88, 10.608], [-6.884, -3.141, 10.608], [-3.792, -7.511, 10.608], [-9.233, -9.815, 11.853], [-6.152, -1.075, 11.849], [-3.064, -5.443, 11.848], [-6.149, -7.63, 11.852], [-3.051, -12.004, 11.849], [-9.238, -3.262, 11.85], [-9.233, -13.093, 11.885], [-6.151, -4.352, 11.889], [-3.055, -8.721, 11.885], [-6.146, -10.908, 11.886], [-3.062, -2.169, 11.888], [-9.235, -6.536, 11.885], [-1.446, -7.719, 11.891], [-7.627, -12.084, 11.892], [-4.543, -3.348, 11.891], [-4.662, -9.726, 11.893], [-1.58, -0.988, 11.888], [-7.755, -5.354, 11.89], [-7.04, -9.725, 12.987], [-3.96, -0.988, 12.981], [-0.871, -5.362, 12.982], [-5.338, -5.593, 12.982], [-2.245, -9.964, 12.985], [-8.426, -1.221, 12.982], [-0.63, -12.07, 13.464], [-6.807, -3.327, 13.469], [-3.713, -7.689, 13.456], [-8.484, -7.5, 13.465], [-5.396, -11.877, 13.457], [-2.314, -3.129, 13.465], [-4.595, -9.799, 14.611], [-1.506, -1.058, 14.652], [-7.689, -5.435, 14.655], [-7.581, -8.872, 14.475], [-4.499, -0.136, 14.458], [-1.406, -4.496, 14.456], [-7.681, -12.005, 14.636], [-4.589, -3.26, 14.651], [-1.485, -7.624, 14.628], [-1.613, -10.754, 14.469], [-7.802, -2.018, 14.461], [-4.704, -6.382, 14.459], [-6.103, -7.668, 14.557], [-3.022, -12.028, 14.563], [-9.203, -3.294, 14.546], [-9.253, -9.772, 14.547], [-6.169, -1.032, 14.56], [-3.081, -5.392, 14.555], [-5.55, -5.226, 15.584], [-2.462, -9.573, 15.565], [-8.627, -0.858, 15.587], [-6.749, -10.069, 15.57], [-3.674, -1.303, 15.584], [-0.601, -5.671, 15.584], [-10.329, -15.252, 18.124], [-16.292, -13.995, 17.995], [-12.862, -12.877, 17.907], [-11.142, -18.729, 17.978], [-7.774, -17.461, 18.173], [-13.695, -16.382, 18.245], [-11.992, -22.305, 18.11], [-8.588, -21.169, 17.942], [-14.57, -19.882, 17.887], [-9.579, -24.73, 18.022], [-15.393, -23.55, 18.12], [-12.446, -14.755, 20.731], [-9.091, -13.537, 20.681], [-14.976, -12.434, 20.728], [-13.283, -18.408, 20.713], [-9.913, -17.142, 20.716], [-15.827, -15.953, 20.764], [-14.14, -21.868, 20.725], [-10.68, -20.693, 20.681], [-16.663, -19.594, 20.648], [-11.61, -24.334, 20.689], [-8.275, -23.106, 20.652], [-10.344, -15.117, 23.241], [-16.242, -13.925, 23.241], [-12.874, -12.734, 23.241], [-11.184, -18.692, 23.241], [-7.815, -17.5, 23.241], [-13.713, -16.309, 23.241], [-12.023, -22.267, 23.241], [-8.654, -21.076, 23.241], [-14.552, -19.884, 23.241], [-9.494, -24.651, 23.241], [-15.392, -23.459, 23.241], [-12.31, -14.72, 25.999], [-8.942, -13.528, 25.999], [-14.84, -12.336, 25.999], [-13.15, -18.295, 25.999], [-9.781, -17.103, 25.999], [-15.679, -15.912, 25.999], [-13.989, -21.87, 25.999], [-10.62, -20.678, 25.999], [-16.518, -19.487, 25.999], [-11.46, -24.253, 25.999], [-8.091, -23.062, 25.999]]}, "run_times": ["search of a film's placings with PET-MAD (164 atoms): 98 s on 16 vCPUs (AMD EPYC).", "r²SCAN+rVV10 relaxation of a slab, 5 runs (44 to 164 atoms): 47 to 557 s each on 16 vCPUs (AMD EPYC, Intel Xeon).", "r²SCAN+rVV10 levels of a slab (164 atoms): 87 s on 16 vCPUs (AMD EPYC)."]}